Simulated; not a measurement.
{"formula": "AuGaCr4S8", "space_group": "F-43m", "property": "magnetocrystalline anisotropy and orbital moments", "method": {"name": "r²SCAN with spin–orbit coupling, in the projected form, by second variation, without the spins' canting", "program": "dft", "known_error": "On insulators with first-row d³ or high-spin d⁵ ions in our tests, it missed the measured anisotropy by up to 0.35 meV per magnetic atom. On eight of those in the DFT code, second variation missed by up to 0.13 meV, which was half of that crystal's measured value, and gave the wrong sign for one with a tiny anisotropy. r²SCAN has no unique form for spins that can tilt. On 60 random magnets with small cells, in the DFT code but with older PAW data and coarser k-meshes, the spin–orbit part in its multicollinear form, which we trust less, differed from the projected form's by a median of 21%, and had the other sign for 6."}, "notes": ["In the calculated order, spins are parallel out to 3.48 Å, and opposed in 2/3 of the Cr–Cr pairs at 3.64 Å. The real crystal's pattern can be another.", "With so heavy an element, second variation can be a third off a self-consistent result.", "The anisotropy is for 0 K, and includes the dipolar energy. We haven't tested the orbital moments against measurements.", "An element's sites are numbered as they come in the structure.", "The remaining notes are on the crystal's structure and ground state.", "r²SCAN can choose the wrong magnetic order, or give one to a crystal that really has none."], "caution": "Some of these results are doubtful; see the notes after them.", "structure": {"cell": {"a": 10.072}, "sites": [["Au", "4a", 0, 0, 0], ["Ga", "4c", 0.25, 0.25, 0.25], ["Cr", "16e", 0.6279, 0.6279, 0.6279], ["S", "16e", 0.3829, 0.3829, 0.3829], ["S", "16e", 0.8615, 0.8615, 0.8615]], "relaxed_in": "r²SCAN", "starting_structure": "a guess, made by putting other elements into another crystal's structure, and relaxing or resizing it with learned potentials"}, "values": {"anisotropy_constant_MJ_per_m3": -0.051, "anisotropy_energy_meV_per_magnetic_atom": -0.02, "easy_plane_at_right_angles_to": "c", "direction_is_clear_of_the_known_error": false, "orbital_moments_μB": {"spins along c": {"Cr": -0.019, "S2": -0.002}, "spins along a": {"Cr": -0.019, "S2": -0.002}}}, "ground_state": {"method": "r²SCAN", "program": "dft", "energy_above_hull_meV_per_atom": 7, "magnetic_order": "antiferromagnetic"}, "notes_on_the_results": {"notes": ["Spin–orbit coupling is added to the collinear state by second variation. In r²SCAN the spin moments within atomic spheres are Cr ±2.72, S2 ±0.09 μB. Without spin–orbit coupling, and on a rough k-mesh, the gap is about 1.0 eV.", "The spins come out lying in the plane at right angles to c. Along c they cost 0.0202 meV per magnetic atom more, so K = −0.051 MJ/m³, to within about 0.001 from the k-points and their smearing. K is less than semilocal functionals usually miss by in an insulator, so which direction is easier isn't settled. The order has less symmetry than the crystal, and this is for the domain whose spins are reversed by the shortest step along [011] and kept by that along [110].", "In meV per magnetic atom, the energy along a less that along c is made of +0.0076 from spin–orbit coupling in second variation and −0.0278 from the dipolar fields between the atoms (without a sample's shape). Half the change in each element's spin–orbit energy is Au −0.0062, Ga −0.0010, Cr +0.0125, S +0.0012. That splits what two elements cause together equally between them, and would add up to the first part if second order were exact.", "Orbital moments are means over a site's atoms, projected on orthogonalised (Löwdin) atomic orbitals, in second variation, and positive where parallel to the atom's spin.", "The dipolar part is summed over the spin density of the run without spin–orbit coupling. It leaves out each atom's field on itself, taking an atom to be all the points that lie nearest to it. With touching spheres as the atoms, it would be −0.0279 meV per magnetic atom, in place of −0.0278.", "In its projected form, r²SCAN sees the spin density only along the direction that is being tested, so a tilt of the spins away from that direction has no exchange field. Symmetry lets the spins cant when they lie along some of these directions. The projected form leaves out the energy of that canting, which can exceed the whole anisotropy, and reverse its sign. Second variation in the multicollinear form, which includes canting but can also give an ion a false anisotropy, above all one of spin ½, would make the whole energy along a less that along c −0.0236 meV per magnetic atom, in place of −0.0202.", "The finest k-mesh has 256 points, with a smearing of 0.05 eV. The directions are compared by their free energies at that smearing. The PAW data and the cutoff, of 528 eV, are the defaults of the DFT code.", "The remaining notes are on the crystal's structure and ground state.", "In its magnetic order, a distortion strains the crystal by up to 0.3%, which is averaged out in the structure that is given.", "Without a U, the gap in r²SCAN of a compound with moments on an open d shell can be several times too narrow."]}, "run_times": {"this_property": ["r²SCAN single point (28 atoms, 32 k-points, spin-polarised): 1.9 min on 8 vCPUs (Intel Xeon).", "NumPy and SciPy, dipolar sum over the spin density: 35 s on 8 vCPUs (Intel Xeon).", "r²SCAN single point with force-theorem magnetic anisotropy, continued from the converged state, 3 runs (28 atoms, 32 k-points, spin-polarised): from 4.3 min to 13 min (256-point k-mesh for the non-self-consistent bands) on 8 vCPUs (Intel Xeon), summing to 25 min.", "Together these used 3.6 vCPU-hours."]}}